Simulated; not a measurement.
{"material": "amorphous B₅₁Ca₄₉ oxide", "family": "silicate glasses and oxynitrides", "design": {"base": "B", "second": "Ca", "second_percent": 49, "third": null, "third_percent": 0, "fourth": null, "fourth_percent": 0, "nitrogen": 0}, "nominal_atomic_percent": {"B": 22.62, "Ca": 21.73, "O": 55.65}, "method": "One cell of this glass, which learned potentials quenched from the melt and DFT then relaxed. One cell's values scatter about the glass's. Springs kept the hot anions from pairing. So fast a quench leaves more disorder than a real glass has, and the composition may really crystallise or unmix. VASP then calculated the cells in r²SCAN+rVV10 at one k-point, without spin. A cell counts as relaxed if no force is over 0.15 eV/Å. A learned potential proposes how the ions follow a strain or a field, and directions in which it slides are pinned. That can leave one cell's modulus a fifth too high. The moduli are Voigt's averages, an upper bound. Neighbours are counted within 1.32 times the cation's usual distance to its three nearest anions, and their means are over the cations. The mean bond length averages each kind of bond's median. The formation energy is from the elements' crystals and molecules, whose runs had their own cutoff and k-meshes, with no correction. The electrons' responses are plain r²SCAN's. The spectrum is of independent electrons on a finer mesh, with the empty bands raised by HSE06's shift. Tauc's line is fitted where α is 30,000 to 200,000 per cm, and no gap is given where it ends well below the cells' lowest transitions. The index is at 633 nm, from ε∞ in a finite field, with that spectrum's dispersion.", "check_against_measurements": {"summary": "Against measurements on dense films and bulk glasses of oxides and oxynitrides, this method's mean error, and its root-mean-square error in a change, were: density 1% low and 5% (45 cases); Young's modulus 18% low and 21% (29 cases); index 1% high and 3% (34 cases); dielectric constant κ 3% low and 37% (76 cases); Tauc gap 13% low and 23% (31 cases, and 1 with no value). Over amorphous materials of all sorts, they were 1% high and 2% for 50 bond lengths, and 1% high and 13% for 53 coordination numbers. No formation energy or thermal conductivity was compared.", "properties": {"density": {"bar": "met", "least_change_taken_as_resolved": "12%"}, "Young's modulus": {"bar": "missed, with an error in a change of 21% (23% among films), against a bar of 11% and 64% for predicting no change", "least_change_taken_as_resolved": "26%"}, "refractive index": {"bar": "missed, with an error in a change of 4.1% among films, against a bar of 3.5% and 19% for predicting no change", "least_change_taken_as_resolved": "7%"}, "dielectric constant κ": {"bar": "missed, with an error in a change of 37% (45% among films), against a bar of 15% and 90% for predicting no change", "least_change_taken_as_resolved": "57%"}, "Tauc gap": {"bar": "missed, with an error in a change of 23%, against a bar of 9% and 39% for predicting no change", "least_change_taken_as_resolved": "26%"}, "mean bond length": {"bar": "missed, with an error in a change of 2.7% among films, against a bar of 2% and 22% for predicting no change", "least_change_taken_as_resolved": "4%"}, "mean coordination number": {"bar": "missed, with an error in a change of 13% (15% among films), against a bar of 10% and 69% for predicting no change", "least_change_taken_as_resolved": "17%"}}}, "atoms_in_the_cell": {"B": 22, "Ca": 21, "O": 54}, "density_g_per_cm3": 2.713, "youngs_modulus_gpa": 61.205, "mean_coordination": 4.884, "mean_bond_length_angstrom": 2.075, "formation_energy_ev_per_atom": -2.998, "static_dielectric_constant": 8.9, "refractive_index": 1.658, "tauc_gap_ev": 6.663, "bulk_modulus_gpa": 64.089, "shear_modulus_gpa": 22.824, "electronic_dielectric_constant": 2.703, "hse06_gap_between_levels_at_gamma_ev": 5.985, "failures": [], "structure_from_the_learned_potential": {"cubic_cell_side_angstrom": 10.615, "positions_angstrom": {"B": [[2.989, 5.35, 3.982], [8.295, 3.46, 9.087], [7.593, 10.252, 5.853], [1.562, 1.699, 1.151], [1.188, 0.111, 7.897], [3.834, 3.274, 8.729], [6.485, 5.246, 8.414], [10.204, 9.319, 3.418], [5.962, 0.653, 0.98], [0.873, 6.021, 4.438], [5.831, 9.209, 4.392], [6.567, 10.016, 7.964], [8.723, 7.332, 4.056], [1.251, 10.345, 4.797], [1.233, 1.964, 6.298], [10.349, 6.161, 8.868], [2.626, 8.909, 8.35], [2.845, 7.268, 1.33], [8.557, 3.147, 4.084], [7.791, 6.299, 1.942], [6.119, 3.667, 4.057], [7.942, 9.929, 0.19]], "Ca": [[6.764, 1.047, 3.555], [6.654, 2.667, 6.764], [10.307, 8.117, 6.668], [9.543, 1.375, 1.184], [5.26, 8.153, 10.358], [3.863, 3.224, 1.706], [4.383, 0.618, 9.099], [6.672, 7.287, 6.699], [5.402, 6.561, 3.126], [9.966, 4.669, 6.388], [3.729, 3.836, 6.077], [1.193, 3.083, 9.508], [0.878, 2.975, 3.66], [3.017, 7.79, 5.374], [3.315, 9.897, 2.279], [8.157, 6.759, 10.04], [0.474, 6.137, 1.695], [0.521, 9.282, 0.02], [7.25, 3.803, 1.155], [2.392, 6.303, 9.163], [8.989, 0.858, 8.232]], "O": [[5.75, 4.277, 2.908], [7.708, 6.801, 3.248], [6.28, 4.905, 7.138], [8.427, 2.591, 2.819], [10.599, 9.715, 4.744], [5.525, 9.206, 8.122], [9.711, 8.011, 3.316], [9.303, 6.478, 8.019], [1.764, 8.114, 1.493], [10.313, 10.133, 2.382], [5.385, 2.747, 4.747], [1.187, 0.895, 0.098], [0.863, 2.919, 1.25], [2.225, 7.984, 7.461], [2.055, 6.383, 3.663], [5.235, 10.0, 3.503], [3.981, 5.744, 4.825], [8.683, 3.17, 7.825], [8.882, 5.716, 1.402], [5.76, 1.907, 1.47], [5.333, 8.093, 4.976], [4.084, 7.731, 1.725], [0.467, 5.031, 8.652], [8.788, 2.818, 10.17], [2.484, 1.421, 2.108], [0.012, 5.215, 3.824], [1.452, 3.251, 6.089], [4.547, 2.519, 7.805], [6.705, 0.661, 8.432], [7.245, 4.412, 9.348], [0.87, 6.461, 5.706], [0.029, 7.001, 9.929], [7.198, 9.576, 4.705], [1.291, 1.058, 5.255], [7.432, 3.854, 4.593], [3.046, 8.632, 9.589], [2.34, 9.708, 4.42], [6.643, 6.291, 1.213], [3.263, 4.441, 8.327], [3.523, 2.726, 9.965], [6.174, 6.484, 8.888], [5.016, 10.439, 0.497], [2.497, 10.315, 7.989], [9.111, 10.362, 10.264], [9.597, 2.975, 4.884], [0.142, 9.933, 8.074], [7.33, 0.242, 1.102], [8.644, 7.221, 5.376], [7.813, 0.934, 5.807], [7.398, 8.75, 10.542], [0.973, 1.489, 7.609], [2.826, 4.094, 3.57], [2.686, 6.001, 0.79], [7.67, 9.524, 7.076]]}}, "structure_relaxed_by_dft": {"cubic_cell_side_angstrom": 10.595, "positions_angstrom": {"B": [[2.969, 5.346, 3.955], [8.285, 3.456, 9.061], [7.601, 10.235, 5.843], [1.565, 1.697, 1.145], [1.2, 0.128, 7.881], [3.823, 3.275, 8.717], [6.455, 5.232, 8.397], [10.187, 9.301, 3.408], [5.953, 0.648, 0.98], [0.849, 6.019, 4.438], [5.827, 9.193, 4.371], [6.553, 9.998, 7.959], [8.707, 7.318, 4.048], [1.25, 10.329, 4.793], [1.23, 1.981, 6.286], [10.316, 6.144, 8.848], [2.637, 8.901, 8.339], [2.833, 7.248, 1.337], [8.561, 3.136, 4.081], [7.779, 6.271, 1.94], [6.099, 3.653, 4.055], [7.931, 9.902, 0.192]], "Ca": [[6.763, 1.05, 3.539], [6.637, 2.66, 6.753], [10.283, 8.11, 6.673], [9.533, 1.371, 1.177], [5.242, 8.129, 10.352], [3.849, 3.225, 1.689], [4.376, 0.631, 9.088], [6.675, 7.268, 6.691], [5.395, 6.545, 3.12], [9.951, 4.658, 6.37], [3.725, 3.846, 6.073], [1.171, 3.078, 9.495], [0.878, 2.953, 3.642], [3.013, 7.775, 5.362], [3.307, 9.875, 2.276], [8.137, 6.737, 10.027], [0.475, 6.106, 1.693], [0.529, 9.259, 0.021], [7.249, 3.791, 1.149], [2.38, 6.295, 9.143], [8.987, 0.859, 8.219]], "O": [[5.742, 4.267, 2.902], [7.697, 6.764, 3.249], [6.239, 4.893, 7.118], [8.438, 2.59, 2.806], [10.582, 9.677, 4.741], [5.505, 9.19, 8.112], [9.679, 7.999, 3.283], [9.266, 6.458, 7.997], [1.746, 8.089, 1.497], [10.311, 10.134, 2.383], [5.358, 2.737, 4.748], [1.175, 0.899, 0.088], [0.869, 2.926, 1.246], [2.243, 7.969, 7.45], [2.029, 6.382, 3.657], [5.234, 9.983, 3.476], [3.965, 5.731, 4.804], [8.667, 3.168, 7.795], [8.871, 5.685, 1.395], [5.752, 1.908, 1.469], [5.337, 8.076, 4.964], [4.072, 7.708, 1.74], [0.46, 5.017, 8.641], [8.802, 2.819, 10.142], [2.486, 1.415, 2.105], [10.577, 5.209, 3.833], [1.456, 3.267, 6.065], [4.538, 2.517, 7.794], [6.701, 0.664, 8.432], [7.221, 4.39, 9.328], [0.859, 6.459, 5.708], [0.017, 6.991, 9.909], [7.194, 9.582, 4.685], [1.267, 1.055, 5.26], [7.419, 3.814, 4.591], [3.028, 8.629, 9.595], [2.346, 9.698, 4.415], [6.63, 6.266, 1.206], [3.261, 4.45, 8.314], [3.5, 2.724, 9.951], [6.156, 6.471, 8.877], [5.006, 10.414, 0.494], [2.509, 10.306, 7.969], [9.101, 10.336, 10.242], [9.6, 2.96, 4.885], [0.156, 9.918, 8.052], [7.324, 0.239, 1.108], [8.631, 7.222, 5.371], [7.827, 0.941, 5.816], [7.382, 8.723, 10.523], [0.977, 1.508, 7.607], [2.802, 4.097, 3.522], [2.676, 5.979, 0.789], [7.656, 9.498, 7.064]]}}, "run_times": ["melt and quench on the learned potential PET-MAD-S 1.6 (with VASP's single points, to correct its pressure), 6 runs (97 to 99 atoms): 5,561 to 5,909 s each on 4 vCPUs (AMD EPYC).", "r²SCAN+rVV10 relaxation in VASP, 6 runs (97 to 99 atoms): 267 to 1,005 s each on 16 vCPUs (AMD EPYC).", "r²SCAN response to a field in VASP, 4 runs (97 to 99 atoms): 1,252 to 1,696 s each on 16 vCPUs (AMD EPYC).", "r²SCAN+rVV10 force constants in VASP, 4 runs (97 to 99 atoms): 440 to 664 s each on 16 vCPUs (AMD EPYC, Intel Xeon).", "r²SCAN+rVV10 elastic constants in VASP, with no result: 1,174 s on 16 vCPUs (AMD EPYC).", "HSE06 levels in VASP, 4 runs (97 to 99 atoms): 143 to 219 s each on 16 vCPUs (AMD EPYC).", "r²SCAN optical spectrum in VASP, 4 runs (97 to 99 atoms): 506 to 567 s each on 16 vCPUs (AMD EPYC).", "r²SCAN+rVV10 elastic constants in VASP, 5 runs (97 to 99 atoms): 674 to 1,887 s each on 16 vCPUs (AMD EPYC)."]}